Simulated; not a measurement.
{"formula": "EuPaP2", "space_group": "R-3m", "property": "Bader charges", "method": {"name": "r²SCAN, with Bader's analysis of the density", "program": "our DFT code", "known_error": "In our tests on over 100 crystals, our DFT code's and VASP's mean charges of an element differed by 0.01 e in the median, and by about 0.3 e at most, in perchlorates, where our DFT code's match a calculation with all the electrons."}, "notes": ["A Bader charge is not an oxidation state: in a salt it's usually smaller, and in an alloy it also counts how the atoms share the space.", "Our own script averages the atoms' charges, and gives any maximum of the density on a bond between two like atoms of a non-metal or metalloid to those atoms.", "Electrons between the atoms, as in an electride, count as an atom's unless the density has a maximum there.", "The values leave out spin–orbit coupling.", "The remaining notes are on the crystal's structure and ground state.", "Few compounds of Pa have been made, so a missing competing phase is likelier than usual.", "r²SCAN can make the volume of a compound of divalent Eu 5% too small.", "r²SCAN can choose the wrong magnetic order in a metal."], "caution": "The crystal's structure or ground state is in some doubt; see the notes after the results.", "values": {"mean_charges_e": {"Eu": 1.4, "Pa": 1.91, "P": -1.65}, "mean_basin_volumes_Å3": {"Eu": 19.6, "Pa": 21.0, "P": 27.9}}, "structure": {"cell": {"a": 4.072, "c": 20.129}, "sites": [["Eu", "3a", 0, 0, 0], ["Pa", "3b", 0, 0, 0.5], ["P", "6c", 0, 0, 0.2428]], "relaxed_in": "r²SCAN", "starting_structure": "a calculated one from the Alexandria database"}, "ground_state": {"method": "r²SCAN", "program": "our DFT code", "energy_above_hull_meV_per_atom": 6, "magnetic_order": "antiferromagnetic"}, "notes_on_the_results": {"notes": ["The remaining notes are on the crystal's structure and ground state.", "r²SCAN puts europium's filled 4f states too high, which often closes a gap. In that functional the crystal's electrons nearly fill whole bands, so the real one may well be a semiconductor. DFT can miss strong correlation in the 5f bands of protactinium, so the real states at the Fermi level may be quite different.", "Spin–orbit coupling takes the ground state's density of states at the Fermi level from 0.87 to 1.14 per eV per atom. So large a change may come from a sharp peak, and is then unreliable."]}, "run_times": {"this_property": ["Our DFT code, r²SCAN single point with Bader charges (8 atoms, 1,024 k-points, spin-polarised): 43 s on 16 vCPUs (Intel Xeon)."]}}